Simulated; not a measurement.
{"formula": "FeGaGe", "space_group": "Fddd", "property": "magnetic ground state among collinear orders", "method": {"name": "r²SCAN", "program": "dft", "known_error": "On metals of V to Ni other than oxides and halides in our tests, it told rightly whether a magnet has a net moment or is an antiferromagnet in 82 of 96, made strong magnets' net moments 14% too large on average, and gave moments to 13 of 22 that have no magnetic order. Its competing phases and elements may have used one too. Put on one zero, their energies agreed within 0.13 meV per atom in nine of ten, but about one magnetic run in fifty ended in another state."}, "notes": ["The moments are spins alone, and a site's is that within a sphere whose radius is about 0.4 of its atom's shortest bond.", "r²SCAN puts the magnetic metals Cr, Fe and Co too low in energy beside many of their compounds, so one that has been made can seem unstable, most of all where that element is among its competing phases.", "r²SCAN can give a metal moments that are too large, or that the real one lacks, and can choose the wrong order."], "caution": "Some of these results are doubtful; see the notes after them.", "structure": {"origin_choice": 2, "cell": {"a": 4.835, "b": 8.602, "c": 16.556}, "sites": [["Fe", "16g", 0.125, 0.125, 0.2522], ["Ga", "16f", 0.125, 0.287, 0.125], ["Ge", "16g", 0.125, 0.125, 0.5443]], "relaxed_in": "r²SCAN", "starting_structure": "a calculated one from the Alexandria database"}, "values": {"magnetic_order": "antiferromagnetic", "kind_of_order_is_decided_in_this_method": true, "net_moment_μB_per_formula_unit": 0.0, "site_moments_μB": {"Fe": [1.95, -1.95], "Ge": [0.05, -0.05]}, "list_of_orders": [{"order": "the ground state's order (spins opposed in none of the Fe–Fe pairs at 2.46 Å, none at 4.20 Å, all at 4.22 Å and all at 4.74 Å)", "energy_meV_per_magnetic_atom": -23}, {"order": "parallel spins", "energy_meV_per_magnetic_atom": 0}, {"order": "spins opposed in 1/4 of the Fe–Fe pairs at 2.46 Å, 3/4 at 4.20 Å, none at 4.22 Å and half at 4.74 Å", "energy_meV_per_magnetic_atom": 39}, {"order": "spins opposed in half of the Fe–Fe pairs at 2.46 Å, half at 4.20 Å, all at 4.22 Å and none at 4.74 Å", "energy_meV_per_magnetic_atom": 118}, {"order": "spins opposed in all of the Fe–Fe pairs at 2.46 Å, all at 4.20 Å, all at 4.22 Å and all at 4.74 Å", "energy_meV_per_magnetic_atom": 238}]}, "ground_state": {"method": "r²SCAN", "program": "dft", "energy_above_hull_meV_per_atom": 94}, "notes_on_the_results": {"notes": ["By their coarse meshes of k-points, the list's energies can be several meV off.", "Spins are parallel out to 2.47 Å, and opposed in 1/3 of the Fe–Fe pairs at 4.22 Å and in all at 4.73 Å. The spins form alternating (001) layers, 4.1 Å apart.", "This is the lowest state found from 17 collinear starts. The list's distances and energies, per Fe, are from rougher runs with fewer k-points, on the structure relaxed from parallel spins. With the two compared states relaxed and with the full k-points, this state lies 29 meV per Fe below parallel spins. The list leaves out further states, from +122 up."]}}